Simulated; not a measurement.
{"formula": "RbBe2(BO3)F2", "space_group": "R32", "property": "spin–orbit splittings at the band edges", "method": {"name": "r²SCAN with spin–orbit coupling", "program": "dft", "known_error": "In our tests on 11 semiconductors with no atom heavier than tellurium, r²SCAN's split-off energies were typically 5% under the measured ones (in Carrier and Wei, arXiv:cond-mat/0403409), while its gaps are usually too narrow, and its spin splittings have had only one test against measurement (Sakano et al., arXiv:1205.3005)."}, "notes": ["The bands, and so the gap, were made self-consistent with spin–orbit coupling, with no atom moved.", "Coordinates of k are in the reciprocal axes of the conventional cell.", "The remaining notes are on the crystal's structure and ground state.", "The gap in r²SCAN is typically 20 to 30% too narrow, by our tests."], "structure": {"cell": {"a": 4.442, "c": 19.744}, "sites": [["Rb", "3a", 0, 0, 0], ["Be", "6c", 0, 0, 0.1952], ["B", "3b", 0, 0, 0.5], ["O", "9e", 0.3087, 0, 0.5], ["F", "6c", 0, 0, 0.2725]], "relaxed_in": "r²SCAN", "starting_structure": "a measured one from the Crystallography Open Database"}, "values": {"r²SCAN_gap_without_the_coupling_eV": 6.76, "r²SCAN_gap_with_the_coupling_eV": 6.75, "valence_top_at": "near k = (0, 0, 1)", "conduction_bottom_at": "Γ", "valence_spin_splitting_meV": 13, "valence_spin_splitting_coefficient_α_eV_Å": 0.06, "conduction_spin_splitting_meV": 0, "conduction_spin_splitting_coefficient_α_eV_Å": "under 0.05"}, "measured": ["Measured: optical gap 8.18 eV (UV absorption edge).", "Measured: optical gap 7.75 eV (UV absorption edge)."], "ground_state": {"method": "r²SCAN", "program": "dft", "energy_above_hull_meV_per_atom": 0, "magnetic_order": "none"}, "notes_on_the_results": {"notes": ["Without the coupling, neither edge is a threefold level that lies clear of the other bands, so no split-off energy is given.", "Spins at the valence edge: the band's two branches lie 13 meV apart. The edge lies 0.159 Å⁻¹ from the zone-boundary point k = (0, 0, 1.5), where time reversal makes them meet, and 5.3 meV higher than the band there. Near that point they part by 2αk, with a linear coefficient α of 0.06 eV Å along [0 0 1] and next to nothing across it. The spins keep mostly to one axis, along [0 0 1]. Their component along it makes up 100% of their squared length, with each direction of k weighted by its splitting squared. By the same measure, Rashba's pattern makes up 0%.", "Spins at the conduction edge: the band's two branches lie within 1 meV of each other. Near Γ they have no splitting that is linear in k, or one with a coefficient under 0.05 eV Å."]}, "run_times": {"this_property": ["r²SCAN+SOC single point with band energies (9 atoms, 108 k-points, with a search for the band edges over many further k-points): 9 s on 16 vCPUs (AMD EPYC)."]}}